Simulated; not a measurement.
{"formula": "Ba2InGe2", "space_group": "P4/mbm", "property": "plasma frequency and Fermi velocity", "method": {"name": "r²SCAN", "program": "The DFT code and BoltzTraP2 26.3.1", "known_error": "In our tests on 28 metals, its plasma frequencies missed the measured ones by 13% in the median and were mostly too high, most of all in the magnets Fe and FeSn, at 1.7 and 2.6 times the measured."}, "notes": ["BoltzTraP2 interpolated the bands from 180 irreducible k-points. The sums over the Fermi surface are at 300 K, without spin–orbit coupling. The plasma frequency is Drude's, unscreened. All electrons are taken to have one mean free path λ, which isn't calculated. Correlations that make electrons heavier are left out."], "structure": {"cell": {"a": 7.74, "c": 5.175}, "sites": [["Ba", "4g", 0.1773, 0.6773, 0], ["In", "2b", 0, 0, 0.5], ["Ge", "4h", 0.3841, 0.8841, 0.5]], "relaxed_in": "r²SCAN", "starting_structure": "a calculated one from the Alexandria database"}, "values": {"plasma_frequency_eV": 2.62, "rms_fermi_velocity_1e5_m_per_s": 3.86, "resistivity_times_mean_free_path_1e-16_ohm_m2": 30.6, "lowest_plasma_frequency_eV": 2.16, "highest_plasma_frequency_eV": 2.83, "resistivity_times_mean_free_path_along_best_axis_1e-16_ohm_m2": 27.9, "resistivity_times_mean_free_path_along_worst_axis_1e-16_ohm_m2": 38.0}, "ground_state": {"method": "r²SCAN", "program": "dft", "energy_above_hull_meV_per_atom": 125, "magnetic_order": "none"}, "notes_on_the_results": {"notes": ["The plasma frequency is 2.83 eV in the ab plane and 2.16 along c, with a root mean square of 2.62. On their own k-mesh, these sums have 0.55 states per eV and atom at the Fermi level.", "The resistivity times λ is 27.9 × 10⁻¹⁶ Ω m² in the ab plane and 38.0 along c, with a harmonic mean of 30.6."]}, "run_times": {"this_property": ["r²SCAN single point with band energies (10 atoms, 144 k-points, bands at 36 k-points): 24 s on 4 vCPUs (Intel Xeon).", "r²SCAN single point with band energies, 4 runs (10 atoms, 144 k-points): from 14 s (bands at 80 k-points) to 37 s (bands at 320 k-points) on 16 vCPUs (Intel Xeon), summing to 96 s.", "BoltzTraP2, band interpolation and Boltzmann transport, 3 runs (10 atoms, 7 bands): from 3 s (36 irreducible k-points) to 5 s (180 irreducible k-points) on 4 vCPUs (AMD EPYC), summing to 12 s.", "Together these used 28 vCPU-minutes."]}}